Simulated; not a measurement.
{"material": "amorphous B₀.₉Y₀.₁O₀.₉₁N₀.₃₉ on GaN", "family": "amorphous insulators on GaN and silicon carbide", "design": {"channel": "GaN", "host": "B", "guest": "Y", "share": 0.1, "nitrogen": 0.3}, "what": "one periodic stack of amorphous B₀.₉Y₀.₁O₀.₉₁N₀.₃₉ and GaN(0001), with two interfaces", "formula": "Ga120Y6B54H18N146O60", "method": "Quenched from the melt with the learned potential PET-MAD, and partly relaxed in r²SCAN with the channel's inner planes held. The barriers use this stack's line-up, HSE06 edges for the channel, and dielectric-dependent PBE0 edges for the vibrating glass. The channel is two mirrored halves, whose backs are capped with hydrogen and face each other across a gap.", "check_against_measurements": {"summary": "Barriers for holes were compared with 18 photoemission values from three groups, mostly of simple oxides on GaN. A change of insulator within one group's values was 0.63 eV off, against 1.03 eV for predicting no change, but among the metal oxides alone it was hardly better than predicting no change. Barriers for electrons failed the same check (1.6 eV off, no better than no change), and oxynitrides, the interface's own dipole and the other properties are unchecked.", "properties": {"barrier for holes": {"bar": "missed, with an error in a change of 0.63 eV, where 0.5 was allowed and predicting no change gives 1.03", "least_change_taken_as_resolved": "0.65 eV"}}, "failed": {"barrier for electrons": "an error in a change of 1.63 eV, against a bar of 0.50 and 1.60 for predicting no change"}}, "known_limit": "Against 12 measured cases on GaN and SiC, ten of this method's conduction edges were within about 0.8 eV, as often high as low. MgO's was about 3 eV too low, and that of an oxide of Al and Ti 1.5 eV too high. So a change in the barrier for electrons between insulators was no better than predicting none.", "caveats": ["By our own rule, a cell is partly crystallised if its cations' strongest Bragg peak is over half a perfect crystal's. Glassy ones have 0.15 to 0.4 of it, and some lie between.", "The hybrid's gaps of these glasses can miss those of real films by about 2 eV either way. Silica's is 9.9 eV against a measured 8.9 (Afanas'ev and Stesmans, 2000), and MgO's barriers on GaN are 2.3 eV for holes and 0.1 for electrons, against a measured 1.2 and 2.8 (Supardan and colleagues, 2019)."], "quench_ps": 13.8, "partly_crystallised": false, "strongest_bragg_peak_of_the_cations": 0.137, "barriers_ev": {"electrons": 4.469, "holes": -0.568}, "r2scan_gap_at_one_k_point_ev": 0.141, "largest_force_left_ev_angstrom": 0.117, "structure_from_learned_potential": {"lattice_angstrom": [[9.567, 5.524, 0.0], [-9.567, 5.524, 0.0], [0.0, 0.0, 47.454]], "sites_fractional": [["Ga", 0.9953, 0.4927, 0.5916], ["Ga", 0.1612, 0.8337, 0.5939], ["Ga", 0.0009, 0.0049, 0.5902], ["Ga", 0.1647, 0.3257, 0.5907], ["Ga", 0.327, 0.659, 0.5923], ["Ga", 0.3357, 0.1663, 0.5908], ["Ga", 0.5013, 0.5079, 0.5898], ["Ga", 0.6695, 0.8301, 0.5899], ["Ga", 0.4991, 0.9883, 0.5893], ["Ga", 0.6644, 0.3335, 0.5833], ["Ga", 0.8292, 0.6614, 0.591], ["Ga", 0.8279, 0.1664, 0.5896], ["N", 0.1609, 0.6653, 0.58], ["N", 0.333, 0.9947, 0.5791], ["N", 0.1702, 0.1637, 0.5766], ["N", 0.327, 0.4947, 0.5779], ["N", 0.4962, 0.8207, 0.5775], ["N", 0.4989, 0.3371, 0.5776], ["N", 0.6701, 0.6655, 0.5754], ["N", 0.8316, 0.003, 0.5779], ["N", 0.6619, 0.1646, 0.5763], ["N", 0.8335, 0.4976, 0.576], ["N", 0.9965, 0.8335, 0.5788], ["N", 0.9977, 0.3294, 0.578], ["Ga", 0.1662, 0.6672, 0.5375], ["Ga", 0.3324, 0.9986, 0.5369], ["Ga", 0.1671, 0.1664, 0.5359], ["Ga", 0.3322, 0.4997, 0.5366], ["Ga", 0.4992, 0.8304, 0.5363], ["Ga", 0.4981, 0.3341, 0.5355], ["Ga", 0.6676, 0.6665, 0.5354], ["Ga", 0.8332, 0.9999, 0.5362], ["Ga", 0.6663, 0.1653, 0.5349], ["Ga", 0.8352, 0.5018, 0.5351], ["Ga", 0.9998, 0.8333, 0.537], ["Ga", 0.0002, 0.3334, 0.5363], ["N", 0.0, 0.5, 0.523], ["N", 0.1667, 0.8333, 0.523], ["N", 0.0, 0.0, 0.523], ["N", 0.1667, 0.3333, 0.523], ["N", 0.3333, 0.6667, 0.523], ["N", 0.3333, 0.1667, 0.523], ["N", 0.5, 0.5, 0.523], ["N", 0.6667, 0.8333, 0.523], ["N", 0.5, 0.0, 0.523], ["N", 0.6667, 0.3333, 0.523], ["N", 0.8333, 0.6667, 0.523], ["N", 0.8333, 0.1667, 0.523], ["Ga", 0.0, 0.5, 0.4818], ["Ga", 0.1667, 0.8333, 0.4818], ["Ga", 0.0, 0.0, 0.4818], ["Ga", 0.1667, 0.3333, 0.4818], ["Ga", 0.3333, 0.6667, 0.4818], ["Ga", 0.3333, 0.1667, 0.4818], ["Ga", 0.5, 0.5, 0.4818], ["Ga", 0.6667, 0.8333, 0.4818], ["Ga", 0.5, 0.0, 0.4818], ["Ga", 0.6667, 0.3333, 0.4818], ["Ga", 0.8333, 0.6667, 0.4818], ["Ga", 0.8333, 0.1667, 0.4818], ["N", 0.1667, 0.6667, 0.4683], ["N", 0.3333, 1.0, 0.4683], ["N", 0.1667, 0.1667, 0.4683], ["N", 0.3333, 0.5, 0.4683], ["N", 0.5, 0.8333, 0.4683], ["N", 0.5, 0.3333, 0.4683], ["N", 0.6667, 0.6667, 0.4683], ["N", 0.8333, 1.0, 0.4683], ["N", 0.6667, 0.1667, 0.4683], ["N", 0.8333, 0.5, 0.4683], ["N", 0.0, 0.8333, 0.4683], ["N", 1.0, 0.3333, 0.4683], ["Ga", 0.1667, 0.6667, 0.4271], ["Ga", 0.3333, 1.0, 0.4271], ["Ga", 0.1667, 0.1667, 0.4271], ["Ga", 0.3333, 0.5, 0.4271], ["Ga", 0.5, 0.8333, 0.4271], ["Ga", 0.5, 0.3333, 0.4271], ["Ga", 0.6667, 0.6667, 0.4271], ["Ga", 0.8333, 1.0, 0.4271], ["Ga", 0.6667, 0.1667, 0.4271], ["Ga", 0.8333, 0.5, 0.4271], ["Ga", 0.0, 0.8333, 0.4271], ["Ga", 1.0, 0.3333, 0.4271], ["N", 0.0, 0.5, 0.4136], ["N", 0.1667, 0.8333, 0.4136], ["N", 0.0, 0.0, 0.4136], ["N", 0.1667, 0.3333, 0.4136], ["N", 0.3333, 0.6667, 0.4136], ["N", 0.3333, 0.1667, 0.4136], ["N", 0.5, 0.5, 0.4136], ["N", 0.6667, 0.8333, 0.4136], ["N", 0.5, 0.0, 0.4136], ["N", 0.6667, 0.3333, 0.4136], ["N", 0.8333, 0.6667, 0.4136], ["N", 0.8333, 0.1667, 0.4136], ["Ga", 0.0, 0.5, 0.3723], ["Ga", 0.1667, 0.8333, 0.3723], ["Ga", 0.0, 0.0, 0.3723], ["Ga", 0.1667, 0.3333, 0.3723], ["Ga", 0.3333, 0.6667, 0.3723], ["Ga", 0.3333, 0.1667, 0.3723], ["Ga", 0.5, 0.5, 0.3723], ["Ga", 0.6667, 0.8333, 0.3723], ["Ga", 0.5, 0.0, 0.3723], ["Ga", 0.6667, 0.3333, 0.3723], ["Ga", 0.8333, 0.6667, 0.3723], ["Ga", 0.8333, 0.1667, 0.3723], ["N", 0.1667, 0.6667, 0.3588], ["N", 0.3333, 1.0, 0.3588], ["N", 0.1667, 0.1667, 0.3588], ["N", 0.3333, 0.5, 0.3588], ["N", 0.5, 0.8333, 0.3588], ["N", 0.5, 0.3333, 0.3588], ["N", 0.6667, 0.6667, 0.3588], ["N", 0.8333, 1.0, 0.3588], ["N", 0.6667, 0.1667, 0.3588], ["N", 0.8333, 0.5, 0.3588], ["N", 0.0, 0.8333, 0.3588], ["N", 1.0, 0.3333, 0.3588], ["H", 0.3333, 1.0, 0.3374], ["H", 0.1667, 0.1667, 0.3374], ["H", 0.3333, 0.5, 0.3374], ["H", 0.5, 0.8333, 0.3374], ["H", 0.6667, 0.6667, 0.3374], ["H", 0.6667, 0.1667, 0.3374], ["H", 0.8333, 0.5, 0.3374], ["H", 0.0, 0.8333, 0.3374], ["H", 1.0, 0.3333, 0.3374], ["Ga", 0.0002, 0.5006, 0.9999], ["Ga", 0.1724, 0.83, 0.002], ["Ga", 0.0027, 0.0031, 0.0022], ["Ga", 0.166, 0.3295, 0.9998], ["Ga", 0.3375, 0.6662, 0.0007], ["Ga", 0.3306, 0.1651, 0.0007], ["Ga", 0.5052, 0.4953, 0.0001], ["Ga", 0.6855, 0.833, 0.0011], ["Ga", 0.5085, 0.0017, 0.0071], ["Ga", 0.6688, 0.3404, 0.9994], ["Ga", 0.83, 0.6773, 0.999], ["Ga", 0.8362, 0.1708, 0.9961], ["N", 0.1718, 0.6663, 0.0145], ["N", 0.3372, 0.9983, 0.0125], ["N", 0.1683, 0.1688, 0.0156], ["N", 0.3359, 0.4969, 0.0114], ["N", 0.5115, 0.834, 0.0126], ["N", 0.4981, 0.3257, 0.0142], ["N", 0.6626, 0.6616, 0.0155], ["N", 0.8364, 0.0066, 0.0138], ["N", 0.6726, 0.1704, 0.0132], ["N", 0.8366, 0.5106, 0.0122], ["N", 0.0065, 0.8334, 0.0129], ["N", 0.0019, 0.3353, 0.0126], ["Ga", 0.1667, 0.6658, 0.0554], ["Ga", 0.3326, 0.0003, 0.0557], ["Ga", 0.1666, 0.1674, 0.0558], ["Ga", 0.3336, 0.4985, 0.0542], ["Ga", 0.5018, 0.8318, 0.0554], ["Ga", 0.5002, 0.3324, 0.055], ["Ga", 0.6662, 0.6656, 0.0558], ["Ga", 0.8335, 0.0019, 0.0548], ["Ga", 0.6704, 0.1696, 0.0551], ["Ga", 0.8341, 0.5022, 0.0541], ["Ga", 0.9998, 0.8325, 0.0549], ["Ga", 0.0001, 0.3331, 0.0541], ["N", 0.0, 0.5, 0.0682], ["N", 0.1667, 0.8333, 0.0682], ["N", 0.0, 0.0, 0.0682], ["N", 0.1667, 0.3333, 0.0682], ["N", 0.3333, 0.6667, 0.0682], ["N", 0.3333, 0.1667, 0.0682], ["N", 0.5, 0.5, 0.0682], ["N", 0.6667, 0.8333, 0.0682], ["N", 0.5, 0.0, 0.0682], ["N", 0.6667, 0.3333, 0.0682], ["N", 0.8333, 0.6667, 0.0682], ["N", 0.8333, 0.1667, 0.0682], ["Ga", 0.0, 0.5, 0.1095], ["Ga", 0.1667, 0.8333, 0.1095], ["Ga", 0.0, 0.0, 0.1095], ["Ga", 0.1667, 0.3333, 0.1095], ["Ga", 0.3333, 0.6667, 0.1095], ["Ga", 0.3333, 0.1667, 0.1095], ["Ga", 0.5, 0.5, 0.1095], ["Ga", 0.6667, 0.8333, 0.1095], ["Ga", 0.5, 0.0, 0.1095], ["Ga", 0.6667, 0.3333, 0.1095], ["Ga", 0.8333, 0.6667, 0.1095], ["Ga", 0.8333, 0.1667, 0.1095], ["N", 0.1667, 0.6667, 0.123], ["N", 0.3333, 1.0, 0.123], ["N", 0.1667, 0.1667, 0.123], ["N", 0.3333, 0.5, 0.123], ["N", 0.5, 0.8333, 0.123], ["N", 0.5, 0.3333, 0.123], ["N", 0.6667, 0.6667, 0.123], ["N", 0.8333, 1.0, 0.123], ["N", 0.6667, 0.1667, 0.123], ["N", 0.8333, 0.5, 0.123], ["N", 0.0, 0.8333, 0.123], ["N", 1.0, 0.3333, 0.123], ["Ga", 0.1667, 0.6667, 0.1642], ["Ga", 0.3333, 1.0, 0.1642], ["Ga", 0.1667, 0.1667, 0.1642], ["Ga", 0.3333, 0.5, 0.1642], ["Ga", 0.5, 0.8333, 0.1642], ["Ga", 0.5, 0.3333, 0.1642], ["Ga", 0.6667, 0.6667, 0.1642], ["Ga", 0.8333, 1.0, 0.1642], ["Ga", 0.6667, 0.1667, 0.1642], ["Ga", 0.8333, 0.5, 0.1642], ["Ga", 0.0, 0.8333, 0.1642], ["Ga", 1.0, 0.3333, 0.1642], ["N", 0.0, 0.5, 0.1777], ["N", 0.1667, 0.8333, 0.1777], ["N", 0.0, 0.0, 0.1777], ["N", 0.1667, 0.3333, 0.1777], ["N", 0.3333, 0.6667, 0.1777], ["N", 0.3333, 0.1667, 0.1777], ["N", 0.5, 0.5, 0.1777], ["N", 0.6667, 0.8333, 0.1777], ["N", 0.5, 0.0, 0.1777], ["N", 0.6667, 0.3333, 0.1777], ["N", 0.8333, 0.6667, 0.1777], ["N", 0.8333, 0.1667, 0.1777], ["Ga", 0.0, 0.5, 0.2189], ["Ga", 0.1667, 0.8333, 0.2189], ["Ga", 0.0, 0.0, 0.2189], ["Ga", 0.1667, 0.3333, 0.2189], ["Ga", 0.3333, 0.6667, 0.2189], ["Ga", 0.3333, 0.1667, 0.2189], ["Ga", 0.5, 0.5, 0.2189], ["Ga", 0.6667, 0.8333, 0.2189], ["Ga", 0.5, 0.0, 0.2189], ["Ga", 0.6667, 0.3333, 0.2189], ["Ga", 0.8333, 0.6667, 0.2189], ["Ga", 0.8333, 0.1667, 0.2189], ["N", 0.1667, 0.6667, 0.2324], ["N", 0.3333, 1.0, 0.2324], ["N", 0.1667, 0.1667, 0.2324], ["N", 0.3333, 0.5, 0.2324], ["N", 0.5, 0.8333, 0.2324], ["N", 0.5, 0.3333, 0.2324], ["N", 0.6667, 0.6667, 0.2324], ["N", 0.8333, 1.0, 0.2324], ["N", 0.6667, 0.1667, 0.2324], ["N", 0.8333, 0.5, 0.2324], ["N", 0.0, 0.8333, 0.2324], ["N", 1.0, 0.3333, 0.2324], ["H", 0.3333, 1.0, 0.2539], ["H", 0.1667, 0.1667, 0.2539], ["H", 0.3333, 0.5, 0.2539], ["H", 0.5, 0.8333, 0.2539], ["H", 0.6667, 0.6667, 0.2539], ["H", 0.6667, 0.1667, 0.2539], ["H", 0.8333, 0.5, 0.2539], ["H", 0.0, 0.8333, 0.2539], ["H", 1.0, 0.3333, 0.2539], ["O", 0.5763, 0.4817, 0.9659], ["O", 0.2985, 0.6495, 0.6313], ["O", 0.0194, 0.3667, 0.7512], ["O", 0.1125, 0.5008, 0.8845], ["O", 0.7059, 0.0635, 0.8515], ["N", 0.152, 0.0975, 0.7164], ["B", 0.3897, 0.5003, 0.8512], ["B", 0.6413, 0.118, 0.635], ["B", 0.5873, 0.5013, 0.8288], ["O", 0.3346, 0.9022, 0.8768], ["O", 0.0785, 0.5156, 0.8371], ["O", 0.5536, 0.7581, 0.8975], ["N", 0.8727, 0.7432, 0.705], ["B", 0.5971, 0.5149, 0.7617], ["N", 0.5226, 0.3517, 0.8333], ["B", 0.9533, 0.7543, 0.9211], ["O", 0.5178, 0.57, 0.6259], ["B", 0.5035, 0.3907, 0.9445], ["O", 0.6609, 0.0859, 0.7755], ["B", 0.3212, 0.7703, 0.9477], ["O", 0.4102, 0.8588, 0.8143], ["N", 0.3877, 0.8324, 0.9215], ["B", 0.9987, 0.7725, 0.8684], ["O", 0.0082, 0.0361, 0.6292], ["O", 0.7254, 0.3351, 0.9644], ["B", 0.4042, 0.5782, 0.7671], ["N", 0.1122, 0.8508, 0.7288], ["O", 0.9932, 0.7251, 0.8965], ["B", 0.4619, 0.1956, 0.9086], ["O", 0.9624, 0.6852, 0.9453], ["B", 0.1319, 0.1056, 0.7472], ["O", 0.3652, 0.6983, 0.9629], ["N", 0.9838, 0.203, 0.7124], ["O", 0.6287, 0.4156, 0.7749], ["Y", 0.6975, 0.2374, 0.871], ["N", 0.8712, 0.5033, 0.7861], ["B", 0.8997, 0.2522, 0.6974], ["O", 0.8972, 0.0485, 0.8711], ["B", 0.0895, 0.1679, 0.6424], ["O", 0.1403, 0.2898, 0.6284], ["B", 0.4233, 0.1195, 0.643], ["N", 0.1255, 0.8948, 0.6825], ["B", 0.9052, 0.8895, 0.9522], ["B", 0.0334, 0.2539, 0.7398], ["B", 0.7456, 0.4956, 0.7924], ["O", 0.3998, 0.057, 0.9169], ["B", 0.7511, 0.7742, 0.7562], ["O", 0.501, 0.3011, 0.7215], ["O", 0.0179, 0.7512, 0.7761], ["B", 0.2025, 0.9103, 0.6568], ["B", 0.0247, 0.8025, 0.7047], ["B", 0.0091, 0.0992, 0.6968], ["N", 0.8724, 0.186, 0.9574], ["Y", 0.9053, 0.8304, 0.6554], ["N", 0.1066, 0.1601, 0.6723], ["N", 0.1375, 0.0047, 0.7677], ["N", 0.7096, 0.6304, 0.7471], ["B", 0.543, 0.0596, 0.7627], ["O", 0.4675, 0.4937, 0.7666], ["B", 0.067, 0.6607, 0.9533], ["B", 0.2164, 0.1966, 0.691], ["B", 0.4438, 0.3098, 0.862], ["O", 0.3036, 0.5566, 0.85], ["N", 0.7319, 0.2455, 0.9185], ["B", 0.1996, 0.982, 0.7107], ["O", 0.3622, 0.1799, 0.6288], ["O", 0.8188, 0.5128, 0.7226], ["B", 0.8469, 0.244, 0.9305], ["O", 0.261, 0.5004, 0.7608], ["B", 0.3682, 0.9351, 0.9035], ["B", 0.2386, 0.0425, 0.7902], ["B", 0.4595, 0.3677, 0.703], ["N", 0.9927, 0.3051, 0.9197], ["B", 0.5119, 0.5926, 0.6826], ["B", 0.1512, 0.1372, 0.9587], ["B", 0.4573, 0.161, 0.7246], ["O", 0.8947, 0.9638, 0.6902], ["N", 0.5404, 0.2979, 0.9312], ["N", 0.3352, 0.1782, 0.7973], ["B", 0.1424, 0.4617, 0.857], ["O", 0.7967, 0.8003, 0.9709], ["O", 0.113, 0.6005, 0.7688], ["B", 0.8807, 0.5392, 0.6347], ["Y", 0.7789, 0.337, 0.7477], ["B", 0.8441, 0.8621, 0.7123], ["B", 0.3436, 0.6192, 0.6538], ["B", 0.1356, 0.4929, 0.7611], ["B", 0.619, 0.6834, 0.6391], ["O", 0.3892, 0.3952, 0.9344], ["B", 0.2649, 0.3837, 0.9369], ["O", 0.2745, 0.1437, 0.9636], ["O", 0.2026, 0.7849, 0.9566], ["N", 0.792, 0.8823, 0.7365], ["O", 0.3474, 0.9943, 0.6563], ["O", 0.6368, 0.6844, 0.6678], ["B", 0.8923, 0.322, 0.6459], ["O", 0.5314, 0.5076, 0.7012], ["Y", 0.2448, 0.7438, 0.8459], ["N", 0.0185, 0.014, 0.9623], ["O", 0.473, 0.7109, 0.774], ["O", 0.717, 0.8075, 0.6265], ["N", 0.9915, 0.8914, 0.8606], ["B", 0.4323, 0.2651, 0.8132], ["O", 0.904, 0.8435, 0.925], ["O", 0.1065, 0.3197, 0.8557], ["B", 0.3584, 0.9161, 0.7965], ["O", 0.791, 0.2503, 0.7086], ["O", 0.9425, 0.307, 0.67], ["B", 0.0105, 0.2522, 0.9462], ["N", 0.1504, 0.2767, 0.9562], ["O", 0.0457, 0.5375, 0.9622], ["O", 0.5548, 0.1486, 0.7408], ["N", 0.0089, 0.6875, 0.8459], ["Y", 0.6252, 0.8894, 0.7977], ["O", 0.3498, 0.292, 0.6855], ["O", 0.5772, 0.9893, 0.6242], ["O", 0.2375, 0.4641, 0.9195], ["O", 0.7915, 0.1955, 0.6312], ["B", 0.108, 0.4242, 0.9075], ["O", 0.2457, 0.9312, 0.8046], ["B", 0.0053, 0.0205, 0.8694], ["B", 0.7955, 0.619, 0.7247], ["O", 0.8426, 0.432, 0.854], ["O", 0.5252, 0.5731, 0.8384], ["B", 0.6661, 0.2923, 0.9386], ["O", 0.573, 0.1863, 0.6434], ["N", 0.4819, 0.237, 0.8799], ["N", 0.9337, 0.4532, 0.6316], ["O", 0.1406, 0.135, 0.8727], ["O", 0.7159, 0.5662, 0.8147], ["Y", 0.8988, 0.7998, 0.8184], ["B", 0.4755, 0.7893, 0.9095], ["B", 0.9992, 0.6129, 0.7769], ["N", 0.3436, 0.3629, 0.8627], ["N", 0.3869, 0.5918, 0.6771], ["N", 0.8336, 0.6255, 0.6307], ["O", 0.7723, 0.9078, 0.8317], ["B", 0.7882, 0.0042, 0.8521], ["O", 0.3478, 0.0494, 0.7134], ["O", 0.1278, 0.8476, 0.6327], ["B", 0.0869, 0.862, 0.7574], ["B", 0.9661, 0.5387, 0.8466], ["B", 0.1916, 0.2703, 0.8645], ["O", 0.4089, 0.9623, 0.7699], ["O", 0.0953, 0.1989, 0.7567], ["O", 0.7612, 0.803, 0.7845]]}, "structure_after_r2scan": {"lattice_angstrom": [[9.567, 5.524, 0.0], [-9.567, 5.524, 0.0], [0.0, 0.0, 47.454]], "sites_fractional": [["Ga", 0.9966, 0.4949, 0.5921], ["Ga", 0.1631, 0.8363, 0.595], ["Ga", 0.0027, 0.0076, 0.5917], ["Ga", 0.1661, 0.3285, 0.5908], ["Ga", 0.3286, 0.6622, 0.5923], ["Ga", 0.3362, 0.169, 0.591], ["Ga", 0.5029, 0.5096, 0.5908], ["Ga", 0.6711, 0.8319, 0.591], ["Ga", 0.5009, 0.9905, 0.5898], ["Ga", 0.665, 0.3345, 0.5851], ["Ga", 0.8316, 0.6645, 0.592], ["Ga", 0.8302, 0.1684, 0.5902], ["N", 0.1618, 0.6675, 0.5798], ["N", 0.3348, 0.9972, 0.5792], ["N", 0.1707, 0.1655, 0.5767], ["N", 0.3294, 0.4978, 0.578], ["N", 0.4987, 0.8235, 0.5777], ["N", 0.5007, 0.3396, 0.5775], ["N", 0.6718, 0.6676, 0.5759], ["N", 0.8332, 0.0044, 0.5782], ["N", 0.6638, 0.1666, 0.5763], ["N", 0.8338, 0.4991, 0.5765], ["N", 0.9987, 0.8367, 0.5791], ["N", 0.9986, 0.3319, 0.5778], ["Ga", 0.166, 0.6676, 0.5378], ["Ga", 0.3325, 0.9987, 0.5373], ["Ga", 0.1669, 0.1663, 0.5363], ["Ga", 0.3327, 0.5, 0.5369], ["Ga", 0.4998, 0.8308, 0.5366], ["Ga", 0.4989, 0.3346, 0.536], ["Ga", 0.6679, 0.6667, 0.536], ["Ga", 0.8335, 0.0002, 0.5367], ["Ga", 0.6665, 0.1659, 0.5353], ["Ga", 0.8348, 0.5017, 0.5357], ["Ga", 1.0, 0.8339, 0.5376], ["Ga", 0.0001, 0.3337, 0.5366], ["N", 0.0, 0.5, 0.523], ["N", 0.1667, 0.8333, 0.523], ["N", 0.0, 0.0, 0.523], ["N", 0.1667, 0.3333, 0.523], ["N", 0.3333, 0.6667, 0.523], ["N", 0.3333, 0.1667, 0.523], ["N", 0.5, 0.5, 0.523], ["N", 0.6667, 0.8333, 0.523], ["N", 0.5, 0.0, 0.523], ["N", 0.6667, 0.3333, 0.523], ["N", 0.8333, 0.6667, 0.523], ["N", 0.8333, 0.1667, 0.523], ["Ga", 0.0, 0.5, 0.4818], ["Ga", 0.1667, 0.8333, 0.4818], ["Ga", 0.0, 0.0, 0.4818], ["Ga", 0.1667, 0.3333, 0.4818], ["Ga", 0.3333, 0.6667, 0.4818], ["Ga", 0.3333, 0.1667, 0.4818], ["Ga", 0.5, 0.5, 0.4818], ["Ga", 0.6667, 0.8333, 0.4818], ["Ga", 0.5, 0.0, 0.4818], ["Ga", 0.6667, 0.3333, 0.4818], ["Ga", 0.8333, 0.6667, 0.4818], ["Ga", 0.8333, 0.1667, 0.4818], ["N", 0.1667, 0.6667, 0.4683], ["N", 0.3333, 1.0, 0.4683], ["N", 0.1667, 0.1667, 0.4683], ["N", 0.3333, 0.5, 0.4683], ["N", 0.5, 0.8333, 0.4683], ["N", 0.5, 0.3333, 0.4683], ["N", 0.6667, 0.6667, 0.4683], ["N", 0.8333, 1.0, 0.4683], ["N", 0.6667, 0.1667, 0.4683], ["N", 0.8333, 0.5, 0.4683], ["N", 0.0, 0.8333, 0.4683], ["N", 1.0, 0.3333, 0.4683], ["Ga", 0.1667, 0.6667, 0.4271], ["Ga", 0.3333, 1.0, 0.4271], ["Ga", 0.1667, 0.1667, 0.4271], ["Ga", 0.3333, 0.5, 0.4271], ["Ga", 0.5, 0.8333, 0.4271], ["Ga", 0.5, 0.3333, 0.4271], ["Ga", 0.6667, 0.6667, 0.4271], ["Ga", 0.8333, 1.0, 0.4271], ["Ga", 0.6667, 0.1667, 0.4271], ["Ga", 0.8333, 0.5, 0.4271], ["Ga", 0.0, 0.8333, 0.4271], ["Ga", 1.0, 0.3333, 0.4271], ["N", 0.0, 0.5, 0.4136], ["N", 0.1667, 0.8333, 0.4136], ["N", 0.0, 0.0, 0.4136], ["N", 0.1667, 0.3333, 0.4136], ["N", 0.3333, 0.6667, 0.4136], ["N", 0.3333, 0.1667, 0.4136], ["N", 0.5, 0.5, 0.4136], ["N", 0.6667, 0.8333, 0.4136], ["N", 0.5, 0.0, 0.4136], ["N", 0.6667, 0.3333, 0.4136], ["N", 0.8333, 0.6667, 0.4136], ["N", 0.8333, 0.1667, 0.4136], ["Ga", 0.0, 0.5, 0.3723], ["Ga", 0.1667, 0.8333, 0.3723], ["Ga", 0.0, 0.0, 0.3723], ["Ga", 0.1667, 0.3333, 0.3723], ["Ga", 0.3333, 0.6667, 0.3723], ["Ga", 0.3333, 0.1667, 0.3723], ["Ga", 0.5, 0.5, 0.3723], ["Ga", 0.6667, 0.8333, 0.3723], ["Ga", 0.5, 0.0, 0.3723], ["Ga", 0.6667, 0.3333, 0.3723], ["Ga", 0.8333, 0.6667, 0.3723], ["Ga", 0.8333, 0.1667, 0.3723], ["N", 0.1667, 0.6667, 0.3588], ["N", 0.3333, 1.0, 0.3588], ["N", 0.1667, 0.1667, 0.3588], ["N", 0.3333, 0.5, 0.3588], ["N", 0.5, 0.8333, 0.3588], ["N", 0.5, 0.3333, 0.3588], ["N", 0.6667, 0.6667, 0.3588], ["N", 0.8333, 1.0, 0.3588], ["N", 0.6667, 0.1667, 0.3588], ["N", 0.8333, 0.5, 0.3588], ["N", 0.0, 0.8333, 0.3588], ["N", 1.0, 0.3333, 0.3588], ["H", 0.3333, 1.0, 0.3374], ["H", 0.1667, 0.1667, 0.3374], ["H", 0.3333, 0.5, 0.3374], ["H", 0.5, 0.8333, 0.3374], ["H", 0.6667, 0.6667, 0.3374], ["H", 0.6667, 0.1667, 0.3374], ["H", 0.8333, 0.5, 0.3374], ["H", 0.0, 0.8333, 0.3374], ["H", 1.0, 0.3333, 0.3374], ["Ga", 0.9996, 0.5029, 0.0004], ["Ga", 0.1674, 0.8303, 0.0006], ["Ga", 0.9976, 0.0003, 0.0017], ["Ga", 0.1656, 0.3285, 0.0002], ["Ga", 0.3334, 0.6663, 0.0007], ["Ga", 0.3281, 0.1641, 0.0005], ["Ga", 0.506, 0.4981, 0.9995], ["Ga", 0.6833, 0.8362, 0.0004], ["Ga", 0.508, 0.0046, 0.0062], ["Ga", 0.6653, 0.3384, 0.9996], ["Ga", 0.8154, 0.6669, 0.9956], ["Ga", 0.8354, 0.1755, 0.995], ["N", 0.1694, 0.6681, 0.0148], ["N", 0.3347, 0.9977, 0.0127], ["N", 0.1654, 0.1661, 0.0158], ["N", 0.3357, 0.4986, 0.0117], ["N", 0.5083, 0.8348, 0.0121], ["N", 0.4942, 0.3264, 0.0139], ["N", 0.6612, 0.6655, 0.0156], ["N", 0.835, 0.0097, 0.0138], ["N", 0.6727, 0.1701, 0.0144], ["N", 0.8325, 0.5071, 0.0123], ["N", 0.998, 0.8282, 0.0119], ["N", 0.003, 0.3378, 0.0128], ["Ga", 0.1663, 0.6662, 0.0552], ["Ga", 0.3321, 0.9999, 0.0551], ["Ga", 0.1662, 0.1669, 0.0556], ["Ga", 0.3338, 0.4989, 0.0539], ["Ga", 0.502, 0.8322, 0.0547], ["Ga", 0.4996, 0.3325, 0.0546], ["Ga", 0.6668, 0.6663, 0.0553], ["Ga", 0.8334, 0.0025, 0.0543], ["Ga", 0.6703, 0.169, 0.055], ["Ga", 0.8334, 0.5024, 0.0536], ["Ga", 0.9982, 0.8311, 0.0537], ["Ga", 0.9998, 0.3333, 0.0539], ["N", 0.0, 0.5, 0.0682], ["N", 0.1667, 0.8333, 0.0682], ["N", 0.0, 0.0, 0.0682], ["N", 0.1667, 0.3333, 0.0682], ["N", 0.3333, 0.6667, 0.0682], ["N", 0.3333, 0.1667, 0.0682], ["N", 0.5, 0.5, 0.0682], ["N", 0.6667, 0.8333, 0.0682], ["N", 0.5, 0.0, 0.0682], ["N", 0.6667, 0.3333, 0.0682], ["N", 0.8333, 0.6667, 0.0682], ["N", 0.8333, 0.1667, 0.0682], ["Ga", 0.0, 0.5, 0.1095], ["Ga", 0.1667, 0.8333, 0.1095], ["Ga", 0.0, 0.0, 0.1095], ["Ga", 0.1667, 0.3333, 0.1095], ["Ga", 0.3333, 0.6667, 0.1095], ["Ga", 0.3333, 0.1667, 0.1095], ["Ga", 0.5, 0.5, 0.1095], ["Ga", 0.6667, 0.8333, 0.1095], ["Ga", 0.5, 0.0, 0.1095], ["Ga", 0.6667, 0.3333, 0.1095], ["Ga", 0.8333, 0.6667, 0.1095], ["Ga", 0.8333, 0.1667, 0.1095], ["N", 0.1667, 0.6667, 0.123], ["N", 0.3333, 1.0, 0.123], ["N", 0.1667, 0.1667, 0.123], ["N", 0.3333, 0.5, 0.123], ["N", 0.5, 0.8333, 0.123], ["N", 0.5, 0.3333, 0.123], ["N", 0.6667, 0.6667, 0.123], ["N", 0.8333, 1.0, 0.123], ["N", 0.6667, 0.1667, 0.123], ["N", 0.8333, 0.5, 0.123], ["N", 0.0, 0.8333, 0.123], ["N", 1.0, 0.3333, 0.123], ["Ga", 0.1667, 0.6667, 0.1642], ["Ga", 0.3333, 1.0, 0.1642], ["Ga", 0.1667, 0.1667, 0.1642], ["Ga", 0.3333, 0.5, 0.1642], ["Ga", 0.5, 0.8333, 0.1642], ["Ga", 0.5, 0.3333, 0.1642], ["Ga", 0.6667, 0.6667, 0.1642], ["Ga", 0.8333, 1.0, 0.1642], ["Ga", 0.6667, 0.1667, 0.1642], ["Ga", 0.8333, 0.5, 0.1642], ["Ga", 0.0, 0.8333, 0.1642], ["Ga", 1.0, 0.3333, 0.1642], ["N", 0.0, 0.5, 0.1777], ["N", 0.1667, 0.8333, 0.1777], ["N", 0.0, 0.0, 0.1777], ["N", 0.1667, 0.3333, 0.1777], ["N", 0.3333, 0.6667, 0.1777], ["N", 0.3333, 0.1667, 0.1777], ["N", 0.5, 0.5, 0.1777], ["N", 0.6667, 0.8333, 0.1777], ["N", 0.5, 0.0, 0.1777], ["N", 0.6667, 0.3333, 0.1777], ["N", 0.8333, 0.6667, 0.1777], ["N", 0.8333, 0.1667, 0.1777], ["Ga", 0.0, 0.5, 0.2189], ["Ga", 0.1667, 0.8333, 0.2189], ["Ga", 0.0, 0.0, 0.2189], ["Ga", 0.1667, 0.3333, 0.2189], ["Ga", 0.3333, 0.6667, 0.2189], ["Ga", 0.3333, 0.1667, 0.2189], ["Ga", 0.5, 0.5, 0.2189], ["Ga", 0.6667, 0.8333, 0.2189], ["Ga", 0.5, 0.0, 0.2189], ["Ga", 0.6667, 0.3333, 0.2189], ["Ga", 0.8333, 0.6667, 0.2189], ["Ga", 0.8333, 0.1667, 0.2189], ["N", 0.1667, 0.6667, 0.2324], ["N", 0.3333, 1.0, 0.2324], ["N", 0.1667, 0.1667, 0.2324], ["N", 0.3333, 0.5, 0.2324], ["N", 0.5, 0.8333, 0.2324], ["N", 0.5, 0.3333, 0.2324], ["N", 0.6667, 0.6667, 0.2324], ["N", 0.8333, 1.0, 0.2324], ["N", 0.6667, 0.1667, 0.2324], ["N", 0.8333, 0.5, 0.2324], ["N", 0.0, 0.8333, 0.2324], ["N", 1.0, 0.3333, 0.2324], ["H", 0.3333, 1.0, 0.2539], ["H", 0.1667, 0.1667, 0.2539], ["H", 0.3333, 0.5, 0.2539], ["H", 0.5, 0.8333, 0.2539], ["H", 0.6667, 0.6667, 0.2539], ["H", 0.6667, 0.1667, 0.2539], ["H", 0.8333, 0.5, 0.2539], ["H", 0.0, 0.8333, 0.2539], ["H", 1.0, 0.3333, 0.2539], ["O", 0.6301, 0.5068, 0.97], ["O", 0.3001, 0.6625, 0.6306], ["O", 0.052, 0.4, 0.7512], ["O", 0.1609, 0.5343, 0.889], ["O", 0.7429, 0.1137, 0.8508], ["N", 0.1703, 0.1214, 0.7163], ["B", 0.4277, 0.5385, 0.8523], ["B", 0.646, 0.1257, 0.6344], ["B", 0.6233, 0.5352, 0.8299], ["O", 0.3632, 0.9326, 0.8795], ["O", 0.123, 0.5656, 0.8415], ["O", 0.5526, 0.775, 0.907], ["N", 0.8897, 0.768, 0.7068], ["B", 0.6224, 0.5384, 0.7646], ["N", 0.5581, 0.3847, 0.8339], ["B", 0.9508, 0.7736, 0.9202], ["O", 0.5201, 0.5709, 0.6268], ["B", 0.5382, 0.4217, 0.9487], ["O", 0.6952, 0.1314, 0.7733], ["B", 0.3038, 0.7786, 0.9497], ["O", 0.4585, 0.9066, 0.8142], ["N", 0.3848, 0.8587, 0.9264], ["B", 0.0287, 0.8139, 0.8692], ["O", 0.0124, 0.0437, 0.6303], ["O", 0.6916, 0.287, 0.9658], ["B", 0.4342, 0.6072, 0.77], ["N", 0.1335, 0.8772, 0.7294], ["O", 0.0135, 0.7611, 0.8973], ["B", 0.479, 0.2278, 0.9086], ["O", 0.9468, 0.6946, 0.9444], ["B", 0.1606, 0.1353, 0.7478], ["O", 0.3352, 0.6904, 0.9628], ["N", 0.0089, 0.2286, 0.7133], ["O", 0.6603, 0.4437, 0.7773], ["Y", 0.726, 0.2822, 0.8694], ["N", 0.905, 0.5359, 0.7869], ["B", 0.9199, 0.2705, 0.6986], ["O", 0.929, 0.092, 0.8708], ["B", 0.0967, 0.1782, 0.6431], ["O", 0.1408, 0.2973, 0.628], ["B", 0.4301, 0.133, 0.6424], ["N", 0.1397, 0.9148, 0.6828], ["B", 0.8933, 0.8972, 0.9511], ["B", 0.0639, 0.2857, 0.7401], ["B", 0.7803, 0.5283, 0.794], ["O", 0.4158, 0.091, 0.9189], ["B", 0.769, 0.7951, 0.7572], ["O", 0.4926, 0.3257, 0.7263], ["O", 0.052, 0.7836, 0.7775], ["B", 0.2117, 0.9242, 0.6572], ["B", 0.0419, 0.8268, 0.7064], ["B", 0.0329, 0.1216, 0.6982], ["N", 0.8829, 0.2042, 0.9568], ["Y", 0.911, 0.8411, 0.6585], ["N", 0.1239, 0.178, 0.6722], ["N", 0.1699, 0.0368, 0.7681], ["N", 0.7289, 0.6523, 0.7485], ["B", 0.5732, 0.0979, 0.7609], ["O", 0.4973, 0.5228, 0.7717], ["B", 0.046, 0.666, 0.9535], ["B", 0.2363, 0.2191, 0.6903], ["B", 0.4722, 0.3415, 0.8617], ["O", 0.3456, 0.5996, 0.8523], ["N", 0.7592, 0.2863, 0.9178], ["B", 0.2183, 0.0064, 0.7106], ["O", 0.3669, 0.1928, 0.6286], ["O", 0.8313, 0.5326, 0.7226], ["B", 0.8689, 0.275, 0.9301], ["O", 0.2918, 0.5282, 0.7628], ["B", 0.3818, 0.9661, 0.9065], ["B", 0.2746, 0.0757, 0.7902], ["B", 0.4614, 0.3928, 0.7061], ["N", 0.0178, 0.3314, 0.9212], ["B", 0.5173, 0.6147, 0.6846], ["B", 0.1472, 0.134, 0.9593], ["B", 0.4693, 0.1902, 0.7258], ["O", 0.9123, 0.9872, 0.6918], ["N", 0.5606, 0.3347, 0.9308], ["N", 0.3743, 0.2106, 0.7971], ["B", 0.1878, 0.5068, 0.8599], ["O", 0.7846, 0.8085, 0.9699], ["O", 0.1475, 0.6317, 0.7706], ["B", 0.8873, 0.5461, 0.6354], ["Y", 0.8085, 0.3664, 0.7493], ["B", 0.8588, 0.8876, 0.7141], ["B", 0.3537, 0.646, 0.6536], ["B", 0.1677, 0.5237, 0.7624], ["B", 0.623, 0.6837, 0.6401], ["O", 0.4096, 0.4189, 0.9529], ["B", 0.2823, 0.3859, 0.9419], ["O", 0.2665, 0.1323, 0.964], ["O", 0.1832, 0.7902, 0.9588], ["N", 0.7997, 0.9021, 0.7377], ["O", 0.3571, 0.0082, 0.6555], ["O", 0.6441, 0.6845, 0.6687], ["B", 0.8988, 0.326, 0.6461], ["O", 0.5211, 0.5329, 0.7059], ["Y", 0.2868, 0.7945, 0.845], ["N", 0.0113, 0.0159, 0.962], ["O", 0.5026, 0.7417, 0.7755], ["O", 0.7186, 0.8089, 0.6273], ["N", 0.0176, 0.9303, 0.8616], ["B", 0.4722, 0.2982, 0.8129], ["O", 0.8911, 0.854, 0.9238], ["O", 0.1439, 0.3625, 0.8567], ["B", 0.399, 0.9538, 0.7959], ["O", 0.8171, 0.2787, 0.7098], ["O", 0.948, 0.3057, 0.6693], ["B", 0.0228, 0.2653, 0.9466], ["N", 0.1555, 0.2793, 0.9582], ["O", 0.02, 0.5418, 0.9625], ["O", 0.5771, 0.1859, 0.7397], ["N", 0.0487, 0.7336, 0.8472], ["Y", 0.6658, 0.9312, 0.7946], ["O", 0.37, 0.3166, 0.685], ["O", 0.5794, 0.9949, 0.6246], ["O", 0.2682, 0.4477, 0.9192], ["O", 0.7955, 0.2004, 0.6306], ["B", 0.1423, 0.4378, 0.9086], ["O", 0.2838, 0.9639, 0.8043], ["B", 0.0357, 0.0615, 0.8695], ["B", 0.8121, 0.641, 0.726], ["O", 0.8836, 0.4783, 0.8563], ["O", 0.5648, 0.6092, 0.8403], ["B", 0.6746, 0.305, 0.9381], ["O", 0.5803, 0.1996, 0.641], ["N", 0.5013, 0.2638, 0.8801], ["N", 0.9374, 0.4575, 0.6319], ["O", 0.1722, 0.1733, 0.8735], ["O", 0.7528, 0.6002, 0.8162], ["Y", 0.9303, 0.8395, 0.819], ["B", 0.4727, 0.8111, 0.916], ["B", 0.0333, 0.6454, 0.7784], ["N", 0.3772, 0.3987, 0.8627], ["N", 0.4047, 0.6313, 0.6769], ["N", 0.8434, 0.6353, 0.6313], ["O", 0.8152, 0.9643, 0.8293], ["B", 0.8261, 0.0555, 0.8506], ["O", 0.3675, 0.0766, 0.713], ["O", 0.1357, 0.8557, 0.6332], ["B", 0.1171, 0.8926, 0.7584], ["B", 0.0077, 0.5858, 0.8492], ["B", 0.2263, 0.3091, 0.8649], ["O", 0.4437, 0.9933, 0.7687], ["O", 0.1272, 0.2311, 0.757], ["O", 0.7889, 0.8273, 0.7853]]}, "definitions": "The barrier for holes is the channel's valence edge less the insulator's, and that for electrons is the insulator's conduction edge less the channel's. By our own rule, the glass's valence edge passes over one filled level for every 20 anions, which in oxides usually puts it 0.2 to 0.7 eV under the highest, and with nitrogen can put it further. Its conduction edge passes over up to as many empty levels that are spread over fewer than ten atoms.", "run_times": ["r²SCAN and HSE06 on the channel's crystal (4 atoms): 11 s on 16 vCPUs (Intel Xeon).", "melt, quench and vibrations of the glass with PET-MAD, 6 runs (136 atoms): 2,813 to 3,064 s each on 4 vCPUs (AMD EPYC).", "r²SCAN relaxation of the glass in the DFT code, 6 runs (136 atoms): 104 to 662 s each on 16 vCPUs (AMD EPYC, Intel Xeon).", "levels of the glass in the DFT code, once with HSE06 and twice with dielectric-dependent PBE0, 6 runs (136 atoms): 250 to 452 s each on 16 vCPUs (AMD EPYC, Intel Xeon).", "melt and quench of the insulator on the channel with PET-MAD, 10 runs (314 atoms): 1,206 to 2,616 s each on 16 vCPUs (AMD EPYC, Intel Xeon).", "r²SCAN relaxation of the stack in the DFT code, 10 runs (404 atoms): 323 to 1,519 s each on 16 vCPUs (AMD EPYC, Intel Xeon)."]}